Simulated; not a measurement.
{"formula": "YTi4Ir5", "space_group": "P4/mmm", "property": "plasma frequency and Fermi velocity", "method": {"name": "r²SCAN", "program": "The DFT code and BoltzTraP2 26.3.1", "known_error": "In our tests on 28 metals, its plasma frequencies missed the measured ones by 13% in the median and were mostly too high, most of all in the magnets Fe and FeSn, at 1.7 and 2.6 times the measured."}, "notes": ["BoltzTraP2 interpolated the bands from 867 irreducible k-points. The sums over the Fermi surface are at 300 K, without spin–orbit coupling. The plasma frequency is Drude's, unscreened. All electrons are taken to have one mean free path λ, which isn't calculated. Correlations that make electrons heavier are left out.", "These are the figures of the magnetic order that is given, and can change much with that order."], "caution": "The crystal's structure or ground state is in some doubt; see the notes after the results.", "values": {"plasma_frequency_eV": 3.67, "rms_fermi_velocity_1e5_m_per_s": 3.21, "resistivity_times_mean_free_path_1e-16_ohm_m2": 12.6, "lowest_plasma_frequency_eV": 1.56, "highest_plasma_frequency_eV": 4.36, "resistivity_times_mean_free_path_along_best_axis_1e-16_ohm_m2": 8.97, "resistivity_times_mean_free_path_along_worst_axis_1e-16_ohm_m2": 66.3, "spin_polarisation_of_current_percent": 11}, "structure": {"cell": {"a": 3.096, "c": 16.588}, "sites": [["Y", "1a", 0, 0, 0], ["Ti", "2g", 0, 0, 0.2164], ["Ti", "2g", 0, 0, 0.4069], ["Ir", "1d", 0.5, 0.5, 0.5], ["Ir", "2h", 0.5, 0.5, 0.1318], ["Ir", "2h", 0.5, 0.5, 0.3159]], "relaxed_in": "r²SCAN", "starting_structure": "a calculated one from the Alexandria database"}, "ground_state": {"method": "r²SCAN", "program": "dft", "energy_above_hull_meV_per_atom": 62, "magnetic_order": "ferromagnetic", "kind_of_order_is_decided_in_this_method": false}, "notes_on_the_results": {"notes": ["The plasma frequency is 4.36 eV in the ab plane and 1.56 along c, with a root mean square of 3.67.", "The resistivity times λ is 8.97 × 10⁻¹⁶ Ω m² in the ab plane and 66.3 along c, with a harmonic mean of 12.6.", "The mean plasma frequency is 2.74 eV for the majority spin and 2.45 eV for the minority spin, which add in squares. In these sums the two spins have 0.40 and 0.39 states per eV and atom, with root-mean-square velocities of 3.37 and 3.04 × 10⁵ m/s. With one relaxation time, the current's spin polarisation is 11%, in favour of the majority spin.", "The remaining notes are on the crystal's structure and ground state.", "The magnetic order is undecided, since the lowest states are too close to rank with confidence. DFT often gives a metal weak moments that the real one lacks, so this one's may not be real.", "Spin–orbit coupling takes the ground state's largest spin moment from 0.25 to 0.16 μB."]}, "run_times": {"this_property": ["r²SCAN single point with band energies, 8 runs (10 atoms, 512 k-points, spin-polarised): from 18 s (bands at 63 k-points) to 69 s (bands at 320 k-points) on 16 vCPUs, summing to 5.2 min.", "BoltzTraP2, band interpolation and Boltzmann transport, 4 runs (10 atoms): from 6 s (21 bands, 63 irreducible k-points) to 13 s (24 bands, 867 irreducible k-points) on 4 vCPUs (Intel Xeon), summing to 31 s.", "Together these used 86 vCPU-minutes."]}}